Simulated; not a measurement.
{"property": "migration barrier of a dopant or an impurity", "host": "SnO", "host_structure": "tetragonal", "guest": "K", "defect": "interstitial K", "charge": 1, "unpaired_electrons": 0, "choice_of_charge": "Only this charge was tried. It needn't be the stable one at a given Fermi level.", "definition": "The highest point of the lowest path that was found on which the guest can travel without end in at least one direction, counted from the defect's lowest form (a form is a relaxed local minimum), at a fixed charge and spin. As for diffusion in equilibrium, the path needn't pass through that form, though a guest that starts there has to get out of it first. The guest may take a host atom's site while that atom stays beside it (within 3.3 Å for the lowest form, unless the path has a lower one, and about 4.7 Å on the way, or 0.3 Å more in the larger cell). It leaves out the energy to form the defect, and any trapping at others.", "method": "Plane-wave PAW DFT in our DFT code, on the host's r²SCAN lattice, with the supercell fixed and all atoms free. Forms were relaxed from many starts and joined by climbing-image elastic bands, in r²SCAN at 420 eV, in 64 sites with one mean-value k-point. The search then went on from its low forms and hops in 216 sites with one mean-value k-point. In all it took 100 relaxations and 66 bands in r²SCAN. r²SCAN's barrier is from single points on the deciding structures, at 520 eV with 2×2×2 k-points. HSE06's adds to each of those the change from r²SCAN to HSE06 in the 64-site cell, where both relaxed the forms and the bands. HSE06 had no search of its own. The barrier has no spin polarisation. Single points at 420 eV, with the searches' k-points, then tested the lowest form and the highest saddle against r²SCAN's triplet and, if that lay under 2.5 eV above, against a start with opposite spins. Warnings about magnetism can come from those. A charged cell has a uniform background, and no correction, which would nearly cancel in a barrier. There is no zero-point, thermal, spin–orbit or added dispersion term.", "known_errors": "Against measured barriers of interstitials, r²SCAN missed 13 in covalent semiconductors, mostly silicon, by 0.11 eV on average (at worst 0.75 too low); 5 of H, Li and He in TiO₂, SnO₂ and In₂O₃ by 0.42 eV on average (at worst 1.15 too low); and 10 loosely measured ones, most in nitrides, by 0.43 eV on average (at worst 1.15 too low). HSE06 did about as well. None was of a halogen or in HfO₂, ZrO₂ or Al₂O₃, and a measured barrier can include trapping or be along a harder direction. The search can miss a lower form or path. A second one, with other random starts and twice the effort, moved 3 of 97 barriers by over 0.1 eV. VASP, on the same structures, came within 0.02 eV of 18 r²SCAN barriers of closed-shell defects in hosts with a gap, on average, and 0.11 at worst.", "migration_barrier_eV": {"r2SCAN": 0.48, "HSE06": 0.39}, "r2SCAN_barrier_is_for_travel": "within the (0 0 1) plane", "directions": {"about": "These are r²SCAN's as relaxed, and those by extent count from form A. Directions and planes are in the conventional cell, and stand for their equivalents, which together may span more dimensions than one path does. All but the lowest had a lighter search, and so are upper bounds.", "r2SCAN_barriers_by_extent_of_travel_eV": {"within the (0 0 1) plane": 0.48, "in all three dimensions": 1.46}}, "path": {"about": "Structures and energies here are r²SCAN's as relaxed, before the final single points, and energies count from form A. A letter stands for all of a form's copies by symmetry, and a hop may be taken either way. Up to five of the lowest forms are listed, with those on the path. Other atoms than those named may lie well off their sites.", "forms": {"A": {"r2SCAN_energy_eV": 0.0, "is": "K between the sites. Nearest to the guest are 4 O at 2.64 Å and 6 Sn at 2.91 to 3.01 Å."}, "B": {"r2SCAN_energy_eV": 0.39, "is": "K 0.8 Å from a site of Sn, with a displaced Sn atom 3.1 Å from it. Nearest to the guest are 4 O at 2.66 to 2.82 Å and 2 Sn at 3.10 to 3.27 Å."}, "C": {"r2SCAN_energy_eV": 0.44, "is": "K 0.3 Å from a site of Sn, with a displaced Sn atom 3.2 Å from it. Nearest to the guest are 4 O at 2.55 to 2.72 Å and 1 Sn at 3.17 Å."}, "D": {"r2SCAN_energy_eV": 0.48, "is": "K 0.9 Å from a site of Sn, with a displaced Sn atom 3.0 Å from it. Nearest to the guest are 4 O at 2.78 to 2.90 Å, 1 Sn at 2.97 Å and 4 Sn at 3.31 to 3.35 Å."}, "E": {"r2SCAN_energy_eV": 0.49, "is": "K between the sites. Nearest to the guest are 2 O at 2.58 Å and 4 Sn at 2.90 to 2.91 Å."}}, "hops": [{"hop": 1, "between": ["A", "A"], "largest_moves": "K by 3.2 Å", "r2SCAN_energies_along_it_eV": [0.0, 0.11, 0.42, 0.48, 0.46, 0.23, 0.04, 0.0], "is_the_highest": true}], "a_sequence_of_hops_that_repeats": [1], "at_the_highest_saddle": "Nearest to the guest are 2 O at 2.60 Å and 4 Sn at 2.84 to 3.00 Å."}, "r2SCAN_as_relaxed_by_sites_in_the_supercell_eV": {"64": 0.32, "216": 0.48, "64, for the larger cell's form and saddle": 0.32}, "structures": {"about": "The cells are the host's r²SCAN ones. The atoms are those within 4.5 Å of the guest, in Å from it, as r²SCAN relaxed them. The saddle needn't lie beside the lowest form.", "space_group": "P4/nmm (129)", "conventional_cell_ang": [[3.808, 0.0, 0.0], [0.0, 3.808, 0.0], [0.0, 0.0, 4.94]], "supercell_ang": [[-11.423, 11.423, 0.0], [-11.423, -11.423, 0.0], [11.423, 0.0, 14.819]], "lowest_form": ["K 0.00 0.00 0.00", "O -0.01 1.93 -1.80", "O 1.93 0.01 -1.80", "O -1.93 -0.01 -1.80", "O 0.01 -1.93 -1.80", "Sn 0.00 -0.01 2.91", "Sn 2.04 2.04 -0.70", "Sn -2.04 2.04 -0.70", "Sn 2.04 -2.04 -0.70", "Sn -2.04 -2.04 -0.70", "Sn 0.00 0.00 -3.01", "O 0.00 1.94 3.84", "O 1.95 0.00 3.84", "O -1.95 -0.01 3.84", "O 0.00 -1.95 3.84", "Sn 0.00 3.70 2.41", "Sn 3.71 0.00 2.41", "Sn -3.71 -0.01 2.41", "Sn 0.00 -3.71 2.41"], "highest_saddle": ["K 0.00 0.00 0.00", "O -0.28 0.40 2.55", "O -0.39 0.28 -2.55", "Sn -0.43 -2.12 -1.83", "Sn 2.13 0.45 1.82", "Sn -2.48 0.40 1.63", "Sn -0.39 2.49 -1.63", "O 1.78 -1.44 2.80", "O 1.46 -1.77 -2.81", "O -2.29 -1.46 2.72", "O 1.47 2.30 -2.72", "Sn 1.63 -3.33 1.48", "Sn 3.34 -1.62 -1.49", "Sn -0.28 -1.42 3.79", "Sn 1.43 0.29 -3.79", "O -2.23 -1.80 -2.91", "O 1.81 2.25 2.90", "O -0.26 -3.25 2.61", "O 3.27 0.28 -2.61", "O -2.21 2.34 -2.75", "O -2.34 2.22 2.75", "Sn -2.18 -3.33 1.45", "Sn 3.35 2.20 -1.45", "Sn -2.17 0.31 -3.80", "Sn -0.30 2.18 3.80"]}, "warnings_in_any_run_including_those_set_aside": {"cutoff_below_recommended": "The cutoff of 420 eV is below the recommended 500 eV.", "neb_end_point": "The last end point has a residual force of 0.128 eV/Å, so the barrier from this end point is underestimated.", "lost_moment": "An atom or the cell lost its initial magnetic moment."}, "run_times": ["a first look at one charge, with several r²SCAN relaxations side by side, in our DFT code (65 atoms): 182 s on 16 vCPUs (AMD EPYC).", "a stretch of the search, which is many r²SCAN relaxations and elastic bands, in our DFT code, 3 runs (65 to 217 atoms): 6,510 to 7,358 s each on 16 vCPUs (AMD EPYC).", "r²SCAN single point, in our DFT code, 2 runs (65 atoms): 21 s each on 16 vCPUs (AMD EPYC).", "r²SCAN single point, at the higher cutoff and on the finer mesh, in our DFT code, 2 runs (217 atoms): 353 to 373 s each on 16 vCPUs (AMD EPYC).", "relaxations in r²SCAN and then in HSE06, in our DFT code (65 atoms): 84 s on 16 vCPUs (AMD EPYC).", "elastic bands in r²SCAN and then in HSE06, with their ends' relaxations, in our DFT code (65 atoms): 628 s on 16 vCPUs (AMD EPYC).", "HSE06 single point, in our DFT code (65 atoms): 56 s on 16 vCPUs (AMD EPYC).", "r²SCAN single points that test a closed shell against spin-polarised states, in our DFT code (217 atoms): 743 s on 16 vCPUs (AMD EPYC).", "r²SCAN and HSE06 single points that test a closed shell against spin-polarised states, in our DFT code, 2 runs (65 atoms): 315 to 352 s each on 16 vCPUs (AMD EPYC)."]}